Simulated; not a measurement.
{"material": "amorphous As₄₂Sb₆Se₅₂", "nominal_atomic_percent": {"As": 42.0, "Sb": 6.0, "Se": 52.0}, "how_its_cells_were_made": "A learned potential (a NEP) cooled 6 melts of about 100 atoms (starting temperature 1200 K) at 0.7 K/ps, under 0.3 GPa, and another, PET-MAD, annealed them. VASP, in r²SCAN+rVV10 without spin, then relaxed each glass's atoms and volume at 0 K. The melts were cooled under a load, which was chosen to bring six trial glasses near their measured densities. So fast a quench leaves more disorder than a real glass has, and the composition may really crystallise or unmix.", "cell": "Number 2 of 6. One cell's values scatter about the glass's.", "atoms_in_the_cell": {"As": 42, "Sb": 6, "Se": 52}, "structure": {"method": "A learned potential's quench, last relaxed in r²SCAN+rVV10 by our DFT code.", "cubic_cell_side_angstrom": 14.355, "positions_angstrom": {"As": [[14.32, 9.75, 10.57], [9.66, 6.64, 14.35], [4.95, 3.78, 7.99], [3.67, 8.68, 13.79], [3.32, 12.76, 13.36], [12.08, 5.77, 3.23], [12.77, 9.18, 2.05], [0.26, 9.11, 0.32], [10.94, 11.1, 10.5], [10.11, 11.06, 6.5], [6.43, 13.95, 13.01], [0.21, 7.21, 10.37], [1.17, 0.2, 1.58], [11.9, 4.03, 11.59], [1.3, 5.91, 5.65], [13.29, 1.06, 0.81], [4.9, 6.01, 4.8], [14.2, 12.97, 12.84], [3.62, 9.27, 10.09], [10.87, 1.54, 8.79], [1.63, 0.25, 13.48], [11.48, 6.5, 11.4], [5.31, 4.24, 10.46], [9.83, 4.34, 6.59], [12.13, 6.69, 13.83], [7.76, 10.26, 5.91], [13.76, 11.32, 2.98], [2.11, 6.9, 13.04], [8.75, 9.83, 10.62], [0.97, 12.87, 9.78], [8.86, 7.99, 5.47], [0.61, 12.39, 6.18], [8.51, 13.53, 10.54], [13.49, 12.44, 8.19], [7.91, 1.63, 1.62], [8.53, 13.29, 4.01], [0.28, 0.91, 10.04], [12.86, 2.58, 4.23], [3.47, 4.78, 13.58], [7.27, 3.41, 4.62], [6.48, 2.12, 13.14], [2.33, 11.18, 7.44]], "Sb": [[2.53, 2.21, 4.43], [2.96, 8.99, 4.5], [13.4, 4.34, 8.1], [9.9, 9.82, 2.25], [6.83, 7.11, 9.62], [5.57, 0.05, 5.82]], "Se": [[13.94, 4.24, 2.84], [12.65, 4.32, 13.88], [2.7, 7.01, 10.15], [13.76, 6.97, 8.2], [5.68, 5.68, 13.33], [11.73, 5.66, 5.63], [1.39, 10.84, 1.65], [11.77, 1.09, 2.66], [6.81, 5.38, 7.61], [13.23, 1.18, 8.1], [5.36, 8.94, 8.46], [4.05, 10.98, 5.78], [2.35, 2.27, 1.8], [10.47, 4.76, 8.79], [7.51, 11.1, 3.66], [8.83, 7.65, 3.08], [13.6, 7.61, 3.63], [5.89, 1.53, 7.94], [6.39, 5.06, 3.13], [12.87, 0.15, 11.47], [9.22, 2.85, 3.25], [4.59, 13.67, 11.49], [10.73, 12.55, 4.69], [9.44, 9.07, 14.17], [5.14, 9.21, 11.96], [5.0, 13.5, 0.58], [5.71, 1.74, 3.88], [2.78, 5.52, 3.72], [5.27, 7.26, 0.65], [9.93, 12.49, 12.2], [13.29, 10.01, 8.5], [9.01, 8.31, 8.76], [3.24, 14.06, 4.78], [7.0, 2.54, 10.85], [8.84, 13.73, 1.67], [10.33, 1.93, 6.49], [3.38, 3.37, 11.61], [2.91, 13.29, 8.41], [9.17, 6.09, 12.06], [14.11, 3.95, 10.58], [12.3, 9.84, 12.04], [7.41, 11.6, 9.6], [2.75, 7.56, 6.67], [12.64, 13.14, 0.3], [1.65, 4.09, 7.15], [0.22, 1.0, 4.67], [14.13, 10.36, 5.19], [5.4, 8.2, 3.93], [8.81, 2.23, 13.84], [1.36, 7.13, 1.05], [11.03, 8.99, 5.65], [9.88, 13.68, 8.55]]}}, "density": {"method": "The volume that VASP's r²SCAN+rVV10 gave after the learned potential's quench.", "known_error": "It was about 4% under the measured density in 32 chalcogenide glasses and films.", "g_per_cm3": 4.48}, "thermal_conductivity": {"method": "Calculated by the harmonic theory of Allen and Feldman, in r²SCAN+rVV10 without spin, by our plane-wave PAW DFT code. That relaxed the cell's atoms again at its volume, to 0.003 eV/Å, and found its force constants by perturbation theory, at 300 eV and Γ. They were interpolated to 4×4×4 wavevectors, with the long-ranged forces of the Born charges. A mode's diffusivity sums its couplings to the others by the heat flux, and we gave that sum's delta function a Gaussian's standard deviation of 0.38 meV, which is four spacings of the lower half of the modes. The modes have Bose–Einstein statistics, and the structure is frozen at every temperature. Anharmonicity, the long free paths of sound waves, any electrons' heat and a film's interfaces are left out.", "known_error": "It usually reads low, and it failed its check on changes. For about 35 chalcogenide glasses and films at room temperature, it gave a median of about 0.75 of the measured value, and 0.6 to 1.15 for eight in ten. Most bulk selenides read about 0.7, as did Ge₂Sb₂Te₅, the best-measured film, while one laboratory's films and two Te-rich glasses mostly read high. It followed the changes among bulk Ge–Ga–Se glasses, but among like tellurides it did worse than assuming none. Other temperatures are unchecked, and many such glasses soften or crystallise below 600 K.", "cautions": ["Some of these results are doubtful; see the notes after them."], "at_300_k_w_per_m_k": 0.154, "along_x_y_and_z_at_300_k_w_per_m_k": [0.129, 0.169, 0.163], "by_temperature_w_per_m_k": {"100 K": 0.139, "150 K": 0.148, "200 K": 0.151, "250 K": 0.153, "300 K": 0.154, "400 K": 0.155, "500 K": 0.155, "600 K": 0.156}, "notes_on_the_results": {"cautions": ["In this cell, some interpolated modes away from Γ are imaginary, and are left out."]}}, "dielectric_response": {"method": "Perturbation theory in r²SCAN+rVV10 by our DFT code, on one shifted k-point, with the ions' part from the harmonic modes at Γ. One soft mode can dominate that part in a cell.", "known_error": "These weren't checked against measurements, and defect levels in a quenched cell's gap can inflate them. In 99 chalcogenide cells the electronic constant was a median 6% above that of a method in VASP, and the static one 9%. In this cell, the program warned that the k-points may be too few for this response.", "electronic_dielectric_constant": 8.64, "static_dielectric_constant": 12.4, "mean_born_charges_e": {"As": 1.14, "Sb": 2.89, "Se": -1.26}}, "run_times": ["r²SCAN+rVV10 relaxation, perturbation theory with a field and Allen–Feldman sums in our DFT code (100 atoms): 1,081 s on 16 vCPUs (AMD EPYC)."]}